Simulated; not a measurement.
{"formula": "Ag3CuF6", "space_group": "P2_1/c", "property": "electric field gradients and quadrupole couplings", "method": {"name": "r²SCAN+U (U = 3 eV on Cu)", "program": "dft", "known_error": "In our tests on 74 crystals, none a known magnet or with a U, 83 quadrupole couplings lay typically 10% from the measured ones, but small ones can be far off, and in four salts with nearly degenerate d orbitals Fe's Mössbauer splittings were mostly 1.6 to 3 times too large."}, "notes": ["The gradients are for atoms at rest. Vzz is the tensor's principal value of largest size. A coupling is the size of eQVzz/h, for the isotope's tabulated quadrupole moment Q (Stone, IAEA, INDC(NDS)-0833, 2021). A site's number counts its element's sites in the structure's order.", "The gradients are those of the magnetic state, whose order, uneven filling of the orbitals or slight distortion can give a site a gradient or an asymmetry that the structure's symmetry forbids. Where it makes a site's atoms differ, the largest is given. An NQR line leaves out the hyperfine field of that order, which would split it.", "The remaining notes are on the crystal's structure and ground state.", "r²SCAN+U can choose the wrong magnetic order, or give one to a crystal that really has none.", "Where Cu is beyond divalent, the gap and the moments can be false: r²SCAN with a U gave both to LaCuO₃, whose films are paramagnetic metals (Wang et al., arXiv:2504.07369, 2025)."], "caution": "The crystal's structure or ground state is in some doubt; see the notes after the results.", "values": {"sites": {"Ag1": {"Vzz_1e21_V_per_m2": -14.8, "asymmetry": 0.43}, "Ag2": {"Vzz_1e21_V_per_m2": -3.48, "asymmetry": 0.56}, "Cu": {"Vzz_1e21_V_per_m2": -20.8, "asymmetry": 0.47, "Vzz_axis": "at 89° to its shortest bond (to F)", "isotope": "63Cu", "quadrupole_coupling_size_MHz": 111, "highest_NQR_line_MHz": 57.4}, "F1": {"Vzz_1e21_V_per_m2": 10.8, "asymmetry": 0.14}, "F2": {"Vzz_1e21_V_per_m2": 9.27, "asymmetry": 0.15}, "F3": {"Vzz_1e21_V_per_m2": 9.89, "asymmetry": 0.37}}}, "structure": {"cell": {"a": 5.77, "b": 5.932, "c": 9.708, "beta": 126.18}, "sites": [["Ag", "2a", 0, 0, 0], ["Ag", "4e", 0.2283, 0.0607, 0.7516], ["Cu", "2d", 0.5, 0, 0.5], ["F", "4e", 0.1241, 0.2006, 0.4447], ["F", "4e", 0.2914, 0.7295, 0.4427], ["F", "4e", 0.3703, 0.0412, 0.2646]], "relaxed_in": "r²SCAN+U (U = 3 eV on Cu)", "starting_structure": "a calculated one from the Open Quantum Materials Database"}, "ground_state": {"method": "r²SCAN+U", "program": "dft", "energy_above_hull_meV_per_atom": 11, "magnetic_order": "antiferromagnetic"}, "notes_on_the_results": {"notes": ["By Löwdin's projections, Cu's d orbitals hold 9.15 electrons, and dxy + dx²−y² − (dxz + dyz)/2 − dz² is −0.70, with z along the axis of Vzz. These counts move charge from anions to cations, so they compare only between sites with like neighbours, and to about 0.03 electron. A positive imbalance makes Vzz more positive, but uneven p orbitals, which aren't counted, often outweigh it.", "The remaining notes are on the crystal's structure and ground state.", "The electrons with a U may settle in several states, and this is the lowest that a search found in this cell.", "The crystal has moments on Ag, which has no U, and in our tests on such compounds the gap in r²SCAN+U was typically a third of HSE06's."]}, "run_times": {"this_property": ["r²SCAN+U single point with electric field gradients (20 atoms, 150 k-points, spin-polarised): 63 s on 16 vCPUs (AMD EPYC).", "r²SCAN+U single point (20 atoms, 150 k-points, spin-polarised): 84 s on 16 vCPUs (AMD EPYC).", "Together these used 39 vCPU-minutes."]}}